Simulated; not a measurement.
{"formula": "La2CoAgIn", "space_group": "P4/mmm", "property": "Bader charges", "method": {"name": "r²SCAN, with Bader's analysis of the density", "program": "our DFT code", "known_error": "In our tests on over 100 crystals, our DFT code's and VASP's mean charges of an element differed by 0.01 e in the median, and by about 0.3 e at most, in perchlorates, where our DFT code's match a calculation with all the electrons."}, "notes": ["A Bader charge is not an oxidation state: in a salt it's usually smaller, and in an alloy it also counts how the atoms share the space.", "Our own script averages the atoms' charges, and gives any maximum of the density on a bond between two like atoms of a non-metal or metalloid to those atoms.", "Electrons between the atoms, as in an electride, count as an atom's unless the density has a maximum there.", "The remaining notes are on the crystal's structure and ground state.", "r²SCAN puts the magnetic metals Cr, Fe and Co too low in energy beside many of their compounds, so one that has been made can seem unstable, most of all where that element is among its competing phases."], "structure": {"cell": {"a": 5.225, "c": 4.927}, "sites": [["La", "2e", 0, 0.5, 0.5], ["Co", "1b", 0, 0, 0.5], ["Ag", "1c", 0.5, 0.5, 0], ["In", "1a", 0, 0, 0]], "relaxed_in": "r²SCAN", "starting_structure": "a calculated one from the Alexandria database"}, "values": {"mean_charges_e": {"La": 1.19, "Co": -1.0, "Ag": -1.1, "In": -0.28}, "mean_basin_volumes_Å3": {"La": 25.7, "Co": 17.3, "Ag": 36.5, "In": 29.4}}, "ground_state": {"method": "r²SCAN", "program": "our DFT code", "energy_above_hull_meV_per_atom": 168, "magnetic_order": "none"}, "run_times": {"this_property": ["Our DFT code, r²SCAN single point with Bader charges (5 atoms, 640 k-points): 32 s on 4 vCPUs (Intel Xeon)."]}}